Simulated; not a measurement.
{"formula": "AlN", "space_group": "P6_3mc", "property": "point defect", "of": {"defect": "Co on Al's site", "site": ["Al", "2b", "1/3", "2/3", 0.2489]}, "method": {"name": "r²SCAN supercell at one k-point, searched from several starting structures in PBEsol, relaxed in VASP, given its energies by single points in our DFT code, corrected for its size, and set against HSE06's band edges", "program": "VASP 6.6.1 for the supercells' structures, with our DFT code for their energies, our DFT code for the band edges and the permittivity, and pydefect 0.10.1 for the correction", "known_error": "Twenty-nine levels of Ti to Cu, nearly all in tetrahedral semiconductors, were 0.2 eV from measured ones on average, but both in gaps of over 3.5 eV were 0.8 too high; formation energies were 0.5 eV off for Schottky and Frenkel pairs, nearly all in halides, and a like calculation of neutral oxygen vacancies was 0.8 eV off. All those tests but the oxygen vacancies' had VASP's energies for the supercells, and not our DFT code's. The cells weren't relaxed again in our DFT code, which would usually change the energies only slightly. A capture's relaxation and emission peak are more sensitive to that."}, "notes": ["Aligned by the mean electrostatic potential, HSE06's valence-band top lies 0.67 eV below r²SCAN's, and its conduction-band bottom 0.02 eV below r²SCAN's, whose gap is 4.66 eV with the supercell's settings. Unless it is said below, a deep level stays put while those edges move, so its depth changes by that edge's shift.", "Where Co has a partly filled d or f shell, its levels are less sure, since r²SCAN misplaces such a shell.", "The remaining notes are on the crystal's structure and ground state.", "A crystal with this formula and space group has been made, but this one began from another, predicted structure, and needn't have the same arrangement of atoms.", "The gap in r²SCAN is typically 20 to 30% too narrow, by our tests."], "caution": "Some of these results are doubtful; see the notes after them.", "values": {"host_band_gap_eV": 5.31, "stable_charges": [2, 1, 0, -1], "transition_levels": [{"charges": "+2/+1", "above_valence_band_eV": 0.61, "below_conduction_band_eV": 4.69}, {"charges": "+1/0", "above_valence_band_eV": 1.35, "below_conduction_band_eV": 3.96}, {"charges": "0/-1", "above_valence_band_eV": 2.67, "below_conduction_band_eV": 2.64}], "formation_energy_with_fermi_level_at_valence_band_top_eV": {"+2": 0.53, "+1": 1.14, "0": 2.49, "-1": 5.16, "-2": 10.62}, "formation_energy_with_fermi_level_in_mid_gap_eV": 2.49, "growth_for_these_energies": {"favours_the_defect": "most", "chemical_potentials_from_elements_at_0_K_eV": {"Co": 0.0, "Al": -2.21}, "in_equilibrium_with": ["elemental Co", "N₂ gas at 1000 K and 1 bar"]}, "unpaired_electrons": {"+2": 0, "+1": 5, "0": 4, "-1": 3}, "capture_of_a_carrier": {"charge_before": -1, "captures": "hole", "zero_phonon_line_eV": 2.67, "relaxation_energy_eV": 0.54, "mean_phonon_energy_meV": 86, "huang_rhys_factor": null, "classical_barrier_to_nonradiative_capture_eV": null, "emission_peak_if_radiative_eV": 2.13, "emission_width_at_300_K_eV": 0.53}}, "structure": {"cell": {"a": 3.097, "c": 10.034}, "sites": [["Al", "2a", 0, 0, 0], ["Al", "2b", "1/3", "2/3", 0.2489], ["N", "2a", 0, 0, 0.3105], ["N", "2b", "1/3", "2/3", 0.0605]], "relaxed_in": "r²SCAN", "starting_structure": "a calculated one from the Open Quantum Materials Database"}, "ground_state": {"method": "r²SCAN", "program": "our DFT code", "energy_above_hull_meV_per_atom": 13, "magnetic_order": "none"}, "notes_on_the_results": {"notes": ["Charges from +2 to −4 were calculated, in a supercell of 96 atoms whose images lie 10.0 Å apart. There, at one mean-value k-point, away from Γ, VASP relaxed 34 defect structures with PBEsol, and then, with r²SCAN, the best at each charge that the defect held. A relaxation stops, often at its first step in the second functional, once it is predicted to gain under 4 meV more in the first or 8 meV in the second, and that gain is counted. One that runs out of steps may have up to 50 meV left. The size correction (after Kumagai and Oba) uses a static permittivity of 7.9 to 8.5 by axis. Of two sites it is on the one that is lowest at a charge of 0, by 0.08 eV in PBEsol. Its other charges were started only there, and on another site its levels may differ.", "The formation energies and levels are from single points in our DFT code with r²SCAN, at the same k-point, on the structures that VASP relaxed: the perfect cell's and the defect's at charges of +2, +1, 0, −1, −2, −3 and −4. The elements' energies are our DFT code's too, as the chemical potentials are. The structures, the spins, the orbitals that decide which states count and the relaxation that follows a capture are VASP's. So are r²SCAN's own gap and band edges above.", "At a charge of 0, with four unpaired electrons and 79% of the atoms' spin on one Co, it has 4 N at 1.95 Å, where Al had 4 N at 1.89 Å. At a charge of −1, with three unpaired electrons and 90% of the atoms' spin on one Co, it has 4 N at 2.01 Å, where Al had 4 N at 1.89 Å. At a charge of +1, with five unpaired electrons and 69% of the atoms' spin on one Co, it has 4 N at 1.89 Å, where Al had 4 N at 1.89 Å. At a charge of +2, it has 4 N at 1.80 Å, where Al had 4 N at 1.89 Å.", "At a charge of −1 the defect can capture a hole from the valence-band top, which frees 2.67 eV. The atoms then move, by 0.7 amu^½ Å in mass-weighted distance, and give 0.54 eV to phonons, so the emission peaks at 2.13 eV. Of that relaxation, 0.22 eV is the correction for the cell's size, mostly for the ions' polarisation beyond it. The motion and its forces are only those within the cell. By the forces that set off that motion, the phonons' mean energy is 86 meV. That makes the band 0.51 eV wide at half its height in the cold, and 0.53 eV at 300 K. The classical barrier to capture and the Huang–Rhys factor are too sensitive to the small forces that were left on the initial structure to be given. Any error in HSE06's gap passes into these energies. Stiff modes rule the phonons' mean energy, so a Huang–Rhys factor made from it would be a lower bound. This isn't the light of a transition within Co's own d or f shells, which wasn't calculated. In our tests in GaN, this method's emission peaks were 0.15 to 0.9 eV too low.", "With the Fermi level at the valence-band top, the formation energy is 17.00 eV at a charge of −3 and 24.44 eV at −4. By these runs those charges are never stable, and in a larger cell the defect may not keep them.", "N₂ is taken as no richer than at 1000 K and 1 bar, and all else is at 0 K. With the Fermi level less than 0.15 eV below the conduction-band bottom its energy is below zero, so it would form until it had pushed the Fermi level back.", "The level (+2/+1) lies inside r²SCAN's own valence band, and would leave the gap if it moved with that edge to HSE06's. An electron that might trap itself beside it wasn't sought. Only the nearest neighbours are listed, so longer bonds may be left out. HSE06 often makes so wide a gap too narrow, by a few tenths of an eV or, in the widest, by over 2 eV, so levels may lie further from one edge or both than is given, and one just inside the true gap may be missed. The edges' error also passes into the formation energies of charged states, and of those with a shallow or localised carrier.", "The remaining notes are on the crystal's structure and ground state.", "The crystal lies 13 meV per atom above another structure of this formula, a measured one (COD 9008860) in space group P6_3mc too but with its atoms arranged differently."]}, "run_times": {"this_property": ["Our DFT code, r²SCAN single point, 9 runs: from 7 s (8 atoms, 192 k-points) to 2.6 min (96 atoms, 1 k-point, spin-polarised, charged cell) on 4 vCPUs, summing to 7.7 min.", "Our DFT code, HSE06 single point (8 atoms, 72 k-points): 8 s on 16 vCPUs (AMD EPYC).", "Our DFT code, r²SCAN single point with band energies (8 atoms, 300 k-points, bands at 4 k-points): 7 s on 4 vCPUs (AMD EPYC).", "Our DFT code, r²SCAN DFPT Γ-point phonons, permittivity and Born charges with their ground state (8 atoms, 192 k-points, further k-points of its own for the field's response): 11 s on 16 vCPUs (AMD EPYC).", "pydefect, finite-size charge corrections, 40 runs: 2 to 3 s each on 4 vCPUs, summing to 88 s.", "Its runs, timed or not, include those on the perfect crystal, and any on an element, but not those behind its hull of competing phases."]}}